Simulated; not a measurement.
{"formula": "BaMn2Se3", "space_group": "Cmcm", "property": "magnetic ground state among collinear orders", "method": {"name": "r²SCAN+rVV10", "program": "dft", "known_error": "On insulators without a U in our tests, it told rightly whether a magnet has a net moment or is an antiferromagnet in 124 of 135, missed measured ordered moments by 0.4 μB on average, and gave an order to 9 of 22 that really have none. Its competing phases and elements may have used any of our builds. Put on one zero, their energies agreed within 0.13 meV per atom in nine of ten, but about one magnetic run in fifty ended in another state."}, "notes": ["The moments are spins alone, and a site's is that within a sphere whose radius is about 0.4 of its atom's shortest bond.", "A label such as Mn1 counts that element's sites, in the structure's order.", "Without a U, the gap in r²SCAN+rVV10 of a compound with moments on an open d shell can be several times too narrow."], "caution": "Some of these results are doubtful; see the notes after them.", "structure": {"cell": {"a": 4.179, "b": 14.121, "c": 10.056}, "sites": [["Ba", "4c", 0, 0.2489, 0.25], ["Mn", "4a", 0, 0, 0], ["Mn", "4c", 0, 0.5276, 0.25], ["Se", "4c", 0, 0.9291, 0.25], ["Se", "8f", 0, 0.3706, 0.5515]], "relaxed_in": "r²SCAN+rVV10", "starting_structure": "a calculated one from the Open Quantum Materials Database"}, "values": {"magnetic_order": "antiferromagnetic", "kind_of_order_is_decided_in_this_method": true, "net_moment_μB_per_formula_unit": 0.0, "site_moments_μB": {"Mn1": [4.4, -4.4], "Mn2": [4.1, -4.1]}, "list_of_orders": [{"order": "the ground state's order (spins opposed in all of the Mn1–Mn2 pairs at 3.34 Å, none of the Mn1–Mn1 pairs at 5.11 Å, none of the Mn2–Mn2 pairs at 5.16 Å and none of the Mn1–Mn2 pairs at 7.13 Å)", "energy_meV_per_magnetic_atom": -145}, {"order": "spins opposed in all of the Mn1–Mn2 pairs at 3.34 Å, none of the Mn1–Mn1 pairs at 5.11 Å, none of the Mn2–Mn2 pairs at 5.16 Å and all of the Mn1–Mn2 pairs at 7.13 Å", "energy_meV_per_magnetic_atom": -144}, {"order": "spins opposed in half of the Mn1–Mn2 pairs at 3.34 Å, all of the Mn1–Mn1 pairs at 5.11 Å, none of the Mn2–Mn2 pairs at 5.16 Å and half of the Mn1–Mn2 pairs at 7.13 Å", "energy_meV_per_magnetic_atom": -115}, {"order": "parallel spins", "energy_meV_per_magnetic_atom": 0}]}, "ground_state": {"method": "r²SCAN+rVV10", "program": "dft", "energy_above_hull_meV_per_atom": 26}, "notes_on_the_results": {"notes": ["By their coarse meshes of k-points, the list's energies can be several meV off.", "Spins are opposed in all of the Mn1–Mn2 pairs at 3.29 Å and in none of the Mn1–Mn1 pairs at 4.18 Å. The spins form alternating (012) layers, 2.4 Å apart.", "This is the lowest state found from 13 collinear starts. The list's distances and energies, per Mn, are from rougher runs with fewer k-points, on the structure relaxed from parallel spins. With the two compared states relaxed and with the full k-points, this state lies 155 meV per Mn below parallel spins. The list leaves out further states, from −112 up."]}}